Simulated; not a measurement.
{"property": "adsorption energy", "adsorbate": "SiMe3Cl", "adsorbate_name": "chlorotrimethylsilane", "adsorbate_formula": "C3H9ClSi", "surface": "bare Re(0001)", "series": ["Adsorption of SiMe3Cl on the close-packed faces of bare metals, changing the metal"], "definition": "The energy of the slab with one adsorbate, less those of the relaxed clean slab and the free adsorbate, so that a negative one means binding. It has no zero-point, thermal or spin–orbit term.", "method": "Plane-wave PAW DFT, with a dipole correction and Gaussian smearing of 0.2 eV, extrapolated to none. r²SCAN+rVV10 relaxed the slabs at a cutoff of 570 eV with a shifted 2×2 mesh, and their energies are single points with a Γ-centred 3×3 mesh. rev-vdW-DF2 and vdW-DF2 each relaxed the lowest structure and its references again, with no search of its own (so a looser form may be lower in it) and with the slab scaled to its own lattice, at 510 eV (570 for vdW-DF2). The free adsorbate is in a box, at Γ with 0.01 eV of smearing, relaxed from a conformer that the learned potential OrbMol chose. The DFT code's cutoffs are the middle of a smooth edge, and its single points have its search for lower electronic states. The slab's runs have no spin.", "slab": "The slab was cut from the bulk crystal, with 4 atomic layers. The lowest 2 are held at the bulk's places. Its cell has 64 Re, and one adsorbate on one side, which is 0.95 per nm².", "search": "The learned potential PET-MAD with D3 and another learned potential proposed poses from 240 starts and 48 further moves. DFT took a few steps in 12 trials, and went on to relax 4. The search was for the whole molecule, and didn't look for its reactions, whose products may lie much lower. Starts were put in contact, so a barrier may lie between the gas and a structure here.", "known_errors": "Against 16 measured energies of NH₃ and small organic molecules on Cu, Ag, Au and Pt, r²SCAN+rVV10 failed our check. It missed them by 0.22 eV on average (31% of their mean), always binding too strongly, and changes between like cases by 0.22 eV (42%). The other methods' errors in the energies were 11% in rev-vdW-DF2, 34% in vdW-DF2 and 55% in RPBE (4 cases). None of those adsorbates had Cl or Si. Against the RPA on its own structures, on Cu, Ru, Mo and TiN, r²SCAN+rVV10 bound molecules more strongly by 0.42 eV on average (44%, in 38 cases), and atoms and radicals by 0.45 eV (12%, in 17). rev-vdW-DF2 did so by 21% and 13%. In 70 random cases, two searches that were at least as thorough as this one differed by over 0.05 eV in five (by up to 1.2 eV, or about 50%), and in a sixth only one of them found a minimum with the molecule whole. So a lower structure is missed in a few per cent or more. In 25 cases, 1.3 to 2 times the area moved the energy by 0.02 eV on average (1%), and 0.19 at most. On ten metallic faces two more held layers moved CO's and O's energies by 0.06 eV on average (2%), and by 0.13 at most.", "adsorption_energy_eV": {"r²SCAN+rVV10": -0.84, "rev-vdW-DF2": -0.68, "vdW-DF2": -0.47}, "agreement": "The 3 functionals agree on the sign. They span 0.37 eV, or 44% of r²SCAN+rVV10's value.", "lower_product_from_another_start": {"about": "So in r²SCAN+rVV10 the whole adsorbate is at best metastable. The barrier to this wasn't calculated and may be high, and other products may lie lower.", "binding": "It is split into C3H9Si (bonded to the surface's Re) and Cl (bonded to the surface's Re). Within the adsorbate 1 Si–Cl bond opened.", "energy_from_the_same_zero_eV": {"r²SCAN+rVV10": -2.17, "rev-vdW-DF2": -1.78, "vdW-DF2": -0.67}}, "log10_of_the_desorption_rate_per_s": {"about": "Only an estimate, which takes the binding energy for the barrier. Its prefactor of 1e16 per second is assumed, and could be off by two or three powers of ten. Each 0.1 eV of error in the energy is about another, and r²SCAN+rVV10 mostly binds too strongly, so the true rate is probably higher, and may lie outside the range. A reaction may come first.", "150 °C": {"r²SCAN+rVV10": 6, "range_over_the_functionals": [6, 10]}, "300 °C": {"r²SCAN+rVV10": 9, "range_over_the_functionals": [9, 12]}}, "in_r²SCAN+rVV10": {"geometry": {"about": "A bond here is a distance within 0.4 Å of the sum of two covalent radii, or 0.3 Å with H.", "binding": "Its Cl is bonded to 1 Re of the surface.", "bonds_to_the_surface": {"adsorbate Cl (which had bonds to 1 Si) to surface Re": {"ang": [2.66], "bond_index_ICOBI": [0.2]}}, "height_of_its_lowest_Cl_over_the_outermost_Re_ang": 2.7, "its_most_changed_bonds_free_and_adsorbed_ang": {"Si–Cl": [[2.081, 2.135]]}, "largest_move_in_the_slab_but_for_H_ang": {"Re": 0.06}, "shortest_distance_to_its_periodic_images_ang": 6.13}, "parts_of_the_energy_eV": {"straining_the_slab": 0.04, "straining_the_adsorbate": 0.05, "between_its_periodic_images_without_the_slab": 0.0, "joining_the_two_in_those_shapes": -0.93}, "rVV10's_term_within_the_whole_eV": -0.5, "bader_charges_e": {"net_on_the_adsorbate's_atoms": -0.01, "at_its_closest_bonds_before_and_after": {"adsorbate Cl (which had bonds to 1 Si)": [-0.81, -0.78], "surface Re": [-0.08, 0.03]}}, "dipole_of_the_free_adsorbate_debye": 2.26, "work_function_clean_and_covered_eV": [5.11, 3.87], "d_band_centre_of_the_clean_site_from_the_fermi_level_eV": {"Re": -0.39}, "other_relaxed_structures": [{"binding": "Its H is near enough to the surface's Re for a long or partial bond.", "closest_bonds": ["adsorbate H (which had bonds to 1 C) to surface Re, 2.33 Å"], "energy_from_the_same_zero_eV": -0.55}], "structure": {"about": "In Å, from the slab's nearest atom, with z along the outward normal.", "cell_ang": [[11.006, 0.0, 0.0], [-5.503, 9.532, 0.0], [0.0, 0.0, 28.0]], "adsorbate": ["Si 1.54 -0.70 3.95", "C 2.17 -0.33 5.66", "H 1.48 -0.73 6.40", "H 3.15 -0.79 5.82", "H 2.26 0.74 5.82", "C 1.49 -2.52 3.59", "H 0.86 -3.02 4.33", "H 1.06 -2.73 2.61", "H 2.49 -2.97 3.63", "C -0.06 0.16 3.58", "H -0.45 -0.11 2.59", "H -0.82 -0.15 4.31", "H 0.04 1.24 3.62", "Cl 3.04 0.17 2.71"], "nearest_atoms_of_the_slab": ["Re 0.00 0.00 0.00", "Re 1.39 -2.40 0.00", "Re 2.77 0.00 0.07", "Re -2.74 0.00 0.01", "Re 0.02 -4.77 0.01", "Re -1.36 -2.39 0.00", "Re 4.16 2.39 -0.01", "Re 5.54 0.00 0.00", "Re -1.36 2.38 0.00", "Re 2.77 -4.77 0.01", "Re 1.39 2.39 -0.01", "Re 4.15 -2.40 0.00"]}}, "as_the_other_functionals_relaxed_it": {"rev-vdW-DF2": {"lattice_longer_by_percent": 0.5, "bond_from_its_Cl_to_Re_ang": 2.67}, "vdW-DF2": {"lattice_longer_by_percent": 3.0, "binding": "Its Cl is near enough to the surface's Re for a long or partial bond.", "distance_from_its_Cl_to_Re_ang": 3.11}}, "orbital_levels_from_the_vacuum_eV": {"about": "An empty level within 1.2 eV of the vacuum is left out.", "r²SCAN+rVV10": {"free_adsorbate": {"highest_filled": -7.3}}}, "runs_below": "They are those on the slab with its adsorbate, and any that ran out of memory. The references' had like inputs, and are left out with their warnings. The first steps were stopped after six on purpose, which the DFT code can call a failure.", "run_times": ["relaxations with a learned potential, and not DFT (78 atoms): 9 s on one shared H100.", "search for poses with the learned potential PET-MAD-S 1.6.0 and D3 (78 atoms): 997 s on 16 vCPUs (AMD EPYC).", "r²SCAN+rVV10 first steps from several poses in the DFT code, 4 runs (78 atoms): 364 to 2,624 s each on 8 vCPUs (AMD EPYC, Intel Xeon).", "r²SCAN+rVV10 relaxation, 4 runs (78 atoms): 125 to 806 s each on 8 vCPUs (AMD EPYC, Intel Xeon).", "run in the DFT code that needed more memory: 436 s on 8 vCPUs (AMD EPYC).", "r²SCAN+rVV10 single point (78 atoms): 550 s on 16 vCPUs (Intel Xeon).", "r²SCAN+rVV10 single point, 2 runs (78 atoms): 326 to 560 s each on 8 vCPUs (AMD EPYC).", "rev-vdW-DF2 relaxation, 2 runs (78 atoms): 236 to 447 s each on 8 vCPUs (Intel Xeon).", "rev-vdW-DF2 single point, 2 runs (78 atoms): 98 to 120 s each on 8 vCPUs (AMD EPYC, Intel Xeon).", "vdW-DF2 relaxation, 2 runs (78 atoms): 668 to 838 s each on 8 vCPUs (Intel Xeon).", "vdW-DF2 single point, 2 runs (78 atoms): 148 to 242 s each on 8 vCPUs (Intel Xeon)."]}